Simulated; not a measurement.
{"step": "NH3* + O* → NH2* + OH*", "face": "ε-TaN(10-11)", "about": "Part of a network of reactions for the thermal atomic layer deposition of TaN on itself. The slab was cut from the crystal at rev-vdW-DF2's lattice (a = 5.210, c = 2.913 Å), and is 9.2 Å thick, with its lowest 58% of atoms held and N outermost. In rev-vdW-DF2 it had the lowest surface energy of 12 endings with the film's own formula, of 4 low-index faces that aren't polar, each in its smallest cell. In rev-vdW-DF2's tests of this slab with Cl, CO and an adatom, a finer k-mesh than the energies' moved an energy of adsorption by up to 0.02 eV (0.7%), a wider cell (where the site was the same) by 0.006 eV (0.3%), and more held layers by 0.03 eV (1.1%), where the percentages are of those energies' mean size. Vibrations are taken on a rigid slab, so by the reduced mass the stretch of a bond to one of its N, other than H's, can be a quarter or more too low. The film is taken to be this form of the crystal, though it may grow in another, or be amorphous.", "method": "Plane-wave PAW DFT in our DFT code. rev-vdW-DF2 made the structures and vibrations, from starts that learned potentials proposed, and r²SCAN+rVV10, optB88-vdW and RPBE are single points on those structures. optB88-vdW is close kin to rev-vdW-DF2, so their agreement shows little, and RPBE has no dispersion, so it binds large fragments too weakly. A star marks what is adsorbed. Each fragment is alone in its cell on a clean face, where a film that grows is crowded and rough. Energies are electronic, with no zero-point energy unless they say so. The slab is Ta48N48, with its lowest 56 atoms held, in a cell of 1.12 nm² by 25 Å, with a dipole correction. Its k-mesh is 2×2 shifted for structures and 3×3 shifted for energies, which are extrapolated from a Gaussian smearing of 0.2 eV. Each energy had a search for lower electronic states. rev-vdW-DF2's also tested for a magnet, and the other methods have spin only where it found one. Wavenumbers are with the slab held still, so by the reduced mass the stretch of a bond to one of its atoms is too low, by up to about half where that atom is much the lighter. Reactants and products are each at their lowest found, and apart, from runs that aren't among those timed here. Atoms count as bonded within 1.22 times the sum of their covalent radii plus 0.1 Å, and hollows of different stacking aren't told apart.", "search": "The learned potential PET-MAD began 18 scans and 40 guesses with the bonds half made, and refined the lowest, which it also tried at 24 other places. Another learned potential climbed from 32 copies of the lowest tops. DFT tried 2 of the lowest paths, and a lower one may exist. Moves between sites and conformers are taken to be faster than the step. One calculator jumped between all these structures, which is the likely cause of any warning on its trajectory's energy.", "known_errors": ["Against 15 barriers of small molecules on Ru, Rh, Ir and NiAl, derived from measurements (three are those of functionals that match molecular beams, one of them RPBE), the mean absolute error was 0.41 eV (46% of the mean size) in rev-vdW-DF2, 0.50 (55%) in r²SCAN+rVV10, 0.35 (39%) in optB88-vdW and 0.16 (18%) in RPBE. On average rev-vdW-DF2 put the 7 from the gas 0.56 eV (77%) too low, the 5 splittings on the surface 0.29 eV (31%) too low and the 3 recombinations 0.28 eV (22%) too high. In rev-vdW-DF2, 29 differences between them of over 0.2 eV (0.87 on average) were 58% off, and 86% had the right sign. So rev-vdW-DF2 missed our pass mark (0.2 eV and 25%, with differences under 50% off and 85% right in sign). RPBE met it. Trends between faces are barely tested. No measured case had a halogen, a precursor or a large ligand, or was on Mo or a silicide.", "A random 162 steps were searched again on PET-MAD alone, about three times as hard and from another seed. In rev-vdW-DF2 its top was over 0.1 eV lower (about 14% of a typical barrier) in 24, and that much higher in 11. Only 10 of the lower ones were converged saddles that lead to the products, and those were at most 0.5 eV lower.", "As a test of the program alone, VASP made r²SCAN+rVV10 single points on the same structures for 1099 steps of smaller fragments without spin. Its barriers differed from our DFT code's by a mean 0.004 eV (0.6% of their mean size), and by at most 0.03."], "outcome": "The top is a saddle that was converged on DFT's forces, with a negative curvature along its mode. DFT relaxations from its two sides gave the structures before and after it. Those could stop at 0.05 eV/Å, so either may be a shelf and no true minimum.", "top_above_the_reactants_eV": {"rev-vdW-DF2": 0.87, "r²SCAN+rVV10": 0.92, "optB88-vdW": 0.9, "RPBE": 1.0, "range": "0.13 eV, 14% of their mean size (0.05 eV without RPBE)"}, "reaction_energy_eV": {"rev-vdW-DF2": -0.12, "r²SCAN+rVV10": -0.16, "optB88-vdW": -0.11, "RPBE": 0.04, "range": "0.20 eV, 186% of their mean size (0.05 eV without RPBE)", "signs": "differ, but only by RPBE's"}, "rates": {"about": "By transition-state theory, at kT/h over the highest in free energy of the top and the two sides, with no tunnelling, diffusion or count of equivalent paths. Where two fragments meet, a constant is per site, and is to be multiplied by both coverages. The adsorbate's atoms vibrate harmonically on a rigid slab, with imaginary modes and those under 50 cm⁻¹ raised to that, which understates the entropy of what is loosely bound.", "°C": [200, 300, 400], "forward": {"rev-vdW-DF2_zero_point_change_to_the_top_eV": -0.16, "rev-vdW-DF2_prefactor_over_the_top_at_300_°C_per_s": "1.0e+12", "log10_rate_constant_per_s": {"rev-vdW-DF2": [4.4, 5.8, 6.7], "r²SCAN+rVV10": [3.9, 5.3, 6.3], "optB88-vdW": [4.1, 5.5, 6.5], "RPBE": [3.0, 4.6, 5.7], "range": [1.4, 1.2, 1.0], "range_without_RPBE": [0.5, 0.5, 0.4]}}, "backward": {"rev-vdW-DF2_zero_point_change_to_the_top_eV": -0.13, "rev-vdW-DF2_prefactor_over_the_top_at_300_°C_per_s": "6.7e+12", "log10_rate_constant_per_s": {"rev-vdW-DF2": [3.6, 5.2, 6.4], "r²SCAN+rVV10": [2.7, 4.5, 5.8], "optB88-vdW": [3.4, 5.1, 6.3], "RPBE": [4.0, 5.6, 6.7], "range": [1.3, 1.1, 0.9], "range_without_RPBE": [0.9, 0.7, 0.6]}}}, "in_rev-vdW-DF2": {"apart": {"NH3*": "N to 1 Ta", "O*": "O to 2 Ta", "NH2*": "N to 2 Ta", "OH*": "O to 2 Ta"}, "along_the_path": {"before": {"eV_against_the_top_on_the_structures_mesh": -0.91, "parting_N1–H2_Å": 1.03, "forming_H2–O5_Å": 3.3, "bonded": "N to 1 Ta; O to 2 Ta"}, "top": {"eV_against_the_top_on_the_structures_mesh": 0.0, "parting_N1–H2_Å": 1.47, "forming_H2–O5_Å": 1.16, "bonded": "N to 1 Ta; O to 2 Ta"}, "after": {"eV_against_the_top_on_the_structures_mesh": -0.82, "parting_N1–H2_Å": 4.59, "forming_H2–O5_Å": 0.97, "bonded": "N to 2 Ta; O to 2 Ta"}}, "at_the_top": {"bonds_to_the_slab_Å": {"N1–Ta(s)": [2.17], "O5–Ta(s)": [2.04, 2.19]}, "own_bonds_Å": {"N1–H3": 1.02, "N1–H4": 1.03, "H2–O5": 1.16}, "bader_charge_e": -1.19, "bader_charges_e": {"N1": -1.21, "H2": 0.55, "H3": 0.35, "H4": 0.35, "O5": -1.24}, "work_function_eV": {"clean": 4.28, "with_it": 4.02}, "d_band_centre_of_the_bonded_atoms_when_clean_eV": 0.88, "largest_move_of_a_slab_atom_Å": 0.14, "wavenumbers_cm-1": "967i 183 200 290 417 479 553 664 728 750 1285 1342 1505 3345 3433", "structure_Å": "N1 0.00 0.00 1.40; H2 0.42 1.36 1.04; H3 -0.95 -0.04 1.78; H4 0.65 -0.18 2.17; O5 0.86 2.33 0.57; Ta(s) 0.45 -1.06 -0.44; Ta(s) 1.74 1.44 -1.23; Ta(s) 0.43 4.02 -0.49"}}, "run_times": ["a search for a fragment's poses with the learned potential PET-MAD (100 atoms): 153 s on 16 vCPUs (Intel Xeon).", "a search for a step's saddles with the learned potential PET-MAD (101 atoms): 755 s on 16 vCPUs (AMD EPYC).", "rev-vdW-DF2 search for a saddle and its ends in our DFT code, with the learned potential PET-MAD choosing the steps (101 atoms): 1,023 s on 16 vCPUs (AMD EPYC).", "rev-vdW-DF2 relaxation of a slab in our DFT code (96 atoms): 72 s on 16 vCPUs (AMD EPYC).", "rev-vdW-DF2 single point on a slab in our DFT code, with a search for lower electronic states, 3 runs (96 to 101 atoms): 51 to 1,028 s each on 16 vCPUs (AMD EPYC, Intel Xeon).", "r²SCAN+rVV10 single point on a slab in our DFT code, with a search for lower electronic states, 2 runs (96 to 101 atoms): 514 to 668 s each on 16 vCPUs (Intel Xeon).", "optB88-vdW single point on a slab in our DFT code, with a search for lower electronic states, 2 runs (96 to 101 atoms): 78 to 185 s each on 16 vCPUs (AMD EPYC, Intel Xeon).", "RPBE single point on a slab in our DFT code, with a search for lower electronic states, 2 runs (96 to 101 atoms): 88 to 153 s each on 16 vCPUs (AMD EPYC, Intel Xeon).", "searches for saddles and their ends with a learned potential, and not DFT (101 atoms): 23 s on one shared H100.", "rev-vdW-DF2 force constants of an adsorbate by finite differences in our DFT code (101 atoms): 1,566 s on 16 vCPUs (Intel Xeon)."]}